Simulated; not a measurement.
{"formula": "RbTlUCl6", "space_group": "P-31c", "property": "refractive index and optical absorption", "method": {"name": "r²SCAN+U by independent particles, moved to HSE06's gap, without excitons, local fields, phonons or spin–orbit coupling", "program": "dft", "known_error": "We have no test on magnets, and in our tests on 54 other crystals with direct gaps over 1.2 eV, it missed the refractive index measured below the gap by 3% on average."}, "notes": ["In a magnet one shift for all transitions is crude, and those within an ion's own shell, which colour many such crystals, are missing. With Tl and uranium, spin–orbit coupling could lower the edge by anything from almost nothing to about 1.2 eV, and no value from this spectrum is corrected for that. If p, d or f levels of Tl and uranium form a band edge, spin–orbit coupling mixes them, which can brighten a weak or forbidden transition, though not one that parity forbids, and can shrink the spread between polarisations. r²SCAN+U misplaces the f levels of uranium, so the transitions from or to them are unreliable.", "Spin–orbit coupling, which is left out, splits a partly filled f shell, and may change the gap and this spectrum markedly.", "The onsets share the error of HSE06's gap. We have no test on such magnets, and in our tests on four magnetic dioxides of actinides HSE06 missed the measured gap by 0.3 eV on average.", "The remaining notes are on the crystal's structure and ground state.", "The ground state's moments on uranium are the spins alone, without the orbital moments that spin–orbit coupling brings. The real moments on uranium, and their order, may be quite different, or they may vanish.", "In our tests on UO₂, CeO₂ and CeF₃, the gap in r²SCAN+U was about 1 to 3 eV too narrow (against the measured gaps in Chen and Kaltsoyannis, J. Phys. Chem. C 126, 11426, 2022; Lukens et al., Chemical Science, 2023; and Itoh et al., Journal of Luminescence, 2009).", "With spin–orbit coupling a gap in r²SCAN+U is usually too narrow, so it needn't be nearer the real one than the gap without.", "r²SCAN+U can choose the wrong magnetic order, or give one to a crystal that really has none."], "caution": "Some of these results are doubtful; see the notes after them.", "structure": {"cell": {"a": 7.814, "c": 12.682}, "sites": [["Rb", "2b", 0, 0, 0], ["Tl", "2c", "1/3", "2/3", 0.25], ["U", "2d", "2/3", "1/3", 0.25], ["Cl", "12i", 0.054, 0.3928, 0.6304]], "relaxed_in": "r²SCAN+U (U = 1 eV on uranium)", "starting_structure": "a calculated one from the Alexandria database"}, "values": {"refractive_index_at_long_wavelengths": 1.67, "electronic_permittivity": 2.79, "refractive_index_at_589_nm": 1.7, "refractive_index_at_589_nm_by_polarisation": {"across c": 1.71, "along c": 1.67}, "birefringence_at_long_wavelengths": 0.04, "birefringence_at_589_nm": 0.045, "abbe_number": 33, "onset_of_direct_absorption_at_1_per_μm_eV": 4.42, "onset_above_band_gap_eV": 1.2, "onset_of_direct_absorption_at_10_per_μm_eV": 4.98, "direct_absorption_at_589_nm_per_μm": 0, "efficiency_of_an_ideal_solar_cell_0.5_μm_thick_by_direct_absorption_percent": 0.2}, "ground_state": {"method": "r²SCAN+U", "program": "dft", "energy_above_hull_meV_per_atom": 19, "magnetic_order": "ferromagnetic", "kind_of_order_is_decided_in_this_method": false}, "notes_on_the_results": {"notes": ["Every transition is moved up by 1.36 eV, which makes the least direct gap 3.23 eV, as in HSE06. That is also its band gap.", "The transition across r²SCAN+U's least direct gap, at Γ, is forbidden or nearly so: its Kane energy 2|p|²/m is under 0.01 eV. The first transition at that point whose mean Kane energy is 1 eV or more lies 2.55 eV higher.", "Direct absorption that is under 1 per μm, but can still matter in a thick piece, begins at the least direct gap of 3.23 eV.", "Some polarisation reaches 1 per μm at 4.42 eV, but from 4.62 to 4.82 eV none does, and only at 4.84 eV do they all. By axis, it is first reached at 4.42 eV across c and 4.83 eV along c. In between, the strongest absorption falls back to 0.00 per μm, at 4.74 eV.", "Up to 10 eV, the mean ε₂, smoothed by 0.1 eV, has 6 peaks, of which the lowest in energy and the most prominent are 0.55 at 5.0 eV, 1.9 at 5.9 eV, 3.3 at 7.4 eV and 5.2 at 7.9 eV.", "A weaker band lies below the main absorption, and the onset at 1 per μm may be either's.", "The remaining notes are on the crystal's structure and ground state.", "The magnetic order is undecided, since the lowest states are too close to rank with confidence. The spins lie 7.8 Å or more apart and hardly couple, so they would be paramagnetic at all but the lowest temperatures."]}, "run_times": {"this_property": ["HSE06 single point with band energies (18 atoms, 12 k-points, bands at 3 k-points, spin-polarised): 8.0 min on 16 vCPUs (Intel Xeon).", "HSE06 single point with band energies (18 atoms, 12 k-points, bands at 3 k-points, spin-polarised): 3.5 min on 32 vCPUs (Intel Xeon).", "PBEsol+U single point, 2 runs (18 atoms, 2×2×2 k-mesh, spin-polarised): 24 to 27 s each on 4 vCPUs (Intel Xeon).", "PBEsol+U search for the lowest filling of the orbitals (18 atoms, 2×2×2 k-mesh, spin-polarised, light settings): 1.8 min on 4 vCPUs (Intel Xeon).", "r²SCAN+U single point with independent-particle optics, 2 runs (18 atoms, 75 k-points, spin-polarised): 19 s (1 k-point for the optics, 62 empty bands) and 12 min (137 empty bands, k·p interpolation between the k-points) on 16 vCPUs.", "Together these used 7.5 vCPU-hours."]}}